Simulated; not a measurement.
{"formula": "BaAu(SeO3)2", "space_group": "C2/c", "property": "orbital make-up of the electronic states", "method": {"name": "r²SCAN, with Löwdin's projections of the states", "program": "our DFT code", "known_error": "In our tests on 61 crystals, our DFT code and VASP agreed within 0.05 eV on a centre and 1 point on a share nine times in ten, but another choice of orbitals often changes a share by 10 to 60% of itself, and typically moves a centre by 0.1 eV, or by 0.3 for an early metal's d and 0.7 for a metal's p."}, "notes": ["Our DFT code projects the states on free atoms' orbitals, made orthogonal by Löwdin's method, and our own script averages over energy, so counts and shares are approximate.", "A shell's centre is the mean energy of the middle 80% of its filled states, over all its element's atoms, and its marks are the means around their 10% and 90% points. Its count includes its share of the bonds, so a formally empty shell has one too.", "What a shell has below the lowest energy that is counted, as in the 2s bands of N, O and F, is left out, so its count can be short.", "Energies are from the valence-band top, and states are counted down to −12 eV, or −17 for Ba 5p. A shell may have gaps between its marks, so its centre is a mean and needn't be a level. Weight in a distant band can pull a mark far out, and the centre too.", "The shares of the highest filled and the lowest empty state are means over any states that are degenerate with them. Those within 0.3 eV can differ, since a flatter band nearby can outweigh that state.", "The rest of the states lies in shells that aren't named, such as most elements' outer s, or in no orbital, as between the atoms. Most metals' empty p shells aren't projected on, so their neighbours' counts and shares take in part of that weight.", "The empty d shell of Ba is projected on for the shares, and not for the counts.", "The d shell of Ba is wide enough to take in part of the neighbours' states, so its weight in the filled states can be too high.", "These states are calculated without spin–orbit coupling, which would split Au 5d, Ba 5p and Se 4p.", "The remaining notes are on the crystal's structure and ground state.", "r²SCAN can choose the wrong magnetic order, or give one to a crystal that really has none."], "caution": "The crystal's structure or ground state is in some doubt; see the notes after the results.", "values": {"filled_shells": {"Ba 5p": {"electrons_per_atom": 6.0, "centre_eV": -11.74, "lower_mark_eV": -12.3, "upper_mark_eV": -10.8}, "Au 5d": {"electrons_per_atom": 9.2, "centre_eV": -3.58, "lower_mark_eV": -6.1, "upper_mark_eV": -1.6}, "Se 4p": {"electrons_per_atom": 2.1, "centre_eV": -5.99, "lower_mark_eV": -7.5, "upper_mark_eV": -2.4}, "O 2p": {"electrons_per_atom": 4.8, "centre_eV": -3.9, "lower_mark_eV": -7.0, "upper_mark_eV": -1.8}}, "shares_within_0.3_eV_of_the_valence_band_top_percent": {"O 2p": 51, "Au 5d": 42, "Ba 5d": 1, "Se 4p": 1, "the rest": 6}, "shares_within_0.3_eV_of_the_conduction_band_bottom_percent": {"Au 5d": 49, "O 2p": 43, "Se 4p": 1, "Ba 5d": 1, "the rest": 6}, "shares_of_the_highest_filled_state_percent": {"O 2p": 53, "Au 5d": 41, "Se 4p": 1, "Ba 5d": 1, "the rest": 5}, "shares_of_the_lowest_empty_state_percent": {"Au 5d": 50, "O 2p": 40, "Se 4p": 2, "Ba 5d": 1, "the rest": 7}}, "structure": {"cell": {"a": 8.061, "b": 5.405, "c": 16.4, "beta": 88.4}, "sites": [["Ba", "4e", 0, 0.0305, 0.25], ["Au", "4a", 0, 0, 0], ["Se", "8f", 0.1212, 0.4981, 0.3993], ["O", "8f", 0.0038, 0.2349, 0.8957], ["O", "8f", 0.0367, 0.2815, 0.092], ["O", "8f", 0.1746, 0.4684, 0.3004]], "relaxed_in": "r²SCAN", "starting_structure": "a calculated one from the Open Quantum Materials Database"}, "ground_state": {"method": "r²SCAN", "program": "our DFT code", "energy_above_hull_meV_per_atom": 94, "magnetic_order": "antiferromagnetic"}, "notes_on_the_results": {"notes": ["The highest energy at which Ba 5p holds most of the states is −11.11 eV, with no empty range between that and the next filled states.", "The remaining notes are on the crystal's structure and ground state.", "Without a U, the gap in r²SCAN of a compound with moments on an open d shell can be several times too narrow."]}, "run_times": {"this_property": ["Our DFT code, r²SCAN single point with density of states, 2 runs (40 atoms, 45 k-points, 336-point k-mesh for the density of states, spin-polarised): 3.9 to 4.7 min each on 16 vCPUs (AMD EPYC).", "Of these, the runs added for the analysis of the shells (methods run: r²SCAN) used 62 vCPU-minutes.", "Of these, the runs added for the analysis of the band edges (methods run: r²SCAN) used 75 vCPU-minutes.", "A calculation may also rest on runs that weren't added for it."]}}